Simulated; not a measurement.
{"formula": "NH4CH2O2N", "space_group": "Ibam", "property": "spin–orbit splittings at the band edges", "method": {"name": "r²SCAN with spin–orbit coupling", "program": "dft", "known_error": "In our tests on 11 semiconductors with no atom heavier than tellurium, r²SCAN's split-off energies were typically 5% under the measured ones (in Carrier and Wei, arXiv:cond-mat/0403409), while its gaps are usually too narrow, and its spin splittings have had only one test against measurement (Sakano et al., arXiv:1205.3005)."}, "notes": ["The bands, and so the gap, were made self-consistent with spin–orbit coupling, with no atom moved.", "The crystal has an inversion, which with time reversal keeps every level twofold, so no band's spins are split.", "Coordinates of k are in the reciprocal axes of the conventional cell.", "The remaining notes are on the crystal's structure and ground state.", "In a crystal of molecules, the gap in r²SCAN+rVV10 was typically 35 to 45% narrower than by G₀W₀ in our tests."], "structure": {"cell": {"a": 9.282, "b": 9.738, "c": 7.429}, "sites": [["C", "8j", 0.0289, 0.2225, 0], ["H", "8j", 0.1034, 0.9473, 0], ["H", "8j", 0.1914, 0.7863, 0], ["H", "16k", 0.1222, 0.4439, 0.1611], ["H", "16k", 0.2499, 0.0661, 0.177], ["O", "8j", 0.0272, 0.3531, 0], ["O", "8j", 0.1447, 0.151, 0], ["N", "8f", 0.314, 0, 0.25], ["N", "8j", 0.0995, 0.8433, 0]], "relaxed_in": "r²SCAN+rVV10", "starting_structure": "a calculated one from the Materials Project"}, "values": {"r²SCAN_gap_without_the_coupling_eV": 5.65, "r²SCAN_gap_with_the_coupling_eV": 5.65, "valence_top_at": "zone-boundary point k = (0.5, 0.5, 0)", "conduction_bottom_at": "Γ", "valence_spin_splitting_meV": 0, "valence_spin_splitting_coefficient_α_eV_Å": 0, "conduction_spin_splitting_meV": 0, "conduction_spin_splitting_coefficient_α_eV_Å": 0}, "ground_state": {"method": "r²SCAN+rVV10", "program": "dft", "energy_above_hull_meV_per_atom": 0, "magnetic_order": "none"}, "notes_on_the_results": {"notes": ["Without the coupling, neither edge is a threefold level that lies clear of the other bands, so no split-off energy is given."]}, "run_times": {"this_property": ["r²SCAN single point (44 atoms, 3×3×3 k-mesh): 8 s on 4 vCPUs (AMD EPYC).", "r²SCAN single point (44 atoms, 5×5×5 k-mesh): 8 s on 16 vCPUs (AMD EPYC).", "r²SCAN single point with band energies, 2 runs (44 atoms, 3×3×3 k-mesh): 9 s (bands at 31 k-points) and 10 s (bands at 53 k-points) on 16 vCPUs (AMD EPYC).", "r²SCAN+SOC single point with band energies (44 atoms, 3×3×3 k-mesh, with a search for the band edges over many further k-points): 11 s on 16 vCPUs (AMD EPYC).", "Together these used 11 vCPU-minutes."]}}